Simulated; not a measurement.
{"material": "amorphous SiO₂/largely crystalline HfO₂ with an oxide layer of Na", "family": "dipole layers between amorphous silica and largely crystalline hafnia", "design": {"dopant": "Na", "codopant": null, "share": 50}, "added_cations_1e14_per_cm2": {"Na": 7.26}, "method": "Learned potentials made this structure. NEP89 quenched the two films, and PET-MAD relaxed them, and then, with every mass set to 25 u, melted the middle of the stack at 5000 K, held it at 3200 K for 4.5 ps, cooled it to 1400 K in 9 ps and then to 100 K, and relaxed it. r²SCAN at 500 eV (PAW, Γ point, dipole correction) then relaxed it for up to 12 steps, towards 0.12 eV/Å. Atoms tagged 0 stayed where the potentials put them, and those tagged 2 moved as one body. The undoped stacks' and crystalline oxides' values were calculated beforehand in the DFT code, with the same PAW files. A threshold shift is the vacuum step of a blank, which is the same stack with a layer of HfO₂, less this stack's.", "check_against_measurements": "This method missed its check: for six elements, differences between mean shifts were 0.32 V off, where 0.25 was allowed and predicting no change gives 0.44. That supports a large change's direction, and not its size. The other quantities are unchecked. No measured shift was compared for Na.", "limits": "There is no silicon channel, gate metal or fixed charge, and the layer was put at the interface by hand. The potentials have no explicit long-range electrostatics. PET-MAD's energies favour large dipoles more than r²SCAN's do, so it probably exaggerates differences between layers. The slab's free faces can set its gap. The melt's height is fixed by an assumed volume for each oxide, which the added thickness mostly repeats.", "note": "This is one small glass. Its step scatters from glass to glass by 0.6 to 1.2 V, depending on the layer, so only the mean of many is a prediction. A state's shares are as the DFT code divides it among the atoms, and another division would give other shares.", "zero_of_the_shifts": "The blank only adds HfO₂ to HfO₂, which should shift nothing, yet its vacuum step lies 0.26 ± 0.05 V from that of the stack with no layer, for an unknown cause. So the zero of these shifts is unsure by about that much, and those from the blank were mostly more negative than the measured ones.", "threshold_shift_of_all_cells_V": {"mean": -1.595, "standard_error": 0.097, "cells": 127, "mean_from_the_stack_with_no_layer": -1.33}, "r2SCAN": {"vacuum_step_hafnia_less_silica_eV": 0.827, "slab_gap_eV": 2.978, "highest_filled_state_shares": {"Si": 0.0, "O": 0.93, "Hf": 0.05, "Na": 0.02}, "lowest_empty_state_shares": {"Si": 0.2, "O": 0.61, "Hf": 0.02, "Na": 0.17}, "threshold_shift_V": -2.622, "largest_force_left_eV_per_angstrom": 0.379, "dopants": {"Na": {"effective_coordination_number": 3.7, "oxygen_bond_angstrom": 2.355, "share_of_its_oxygens_on_Si": 0.83, "share_of_its_oxygens_on_Hf": 0.21}}, "Si_O_Si_bridges": 44, "oxygens_on_one_Si": 8, "O_O_bonds": 0}, "structure_from_the_learned_potentials": {"cell_angstrom": [10.5, 10.5, 28.0], "elements": "Si O O Si O O Si O O O O O O O O O O O Si Si O Si O O O O Si Si O O Si O O Si Si O Si O Si Si O O O O Si Si O O O O O O O Si Si O O O Si Si Si O O Si O O O Si O O O Si O O O O Hf O O O O Hf O O O O Hf O O O O O O Hf O Hf O O Hf O O O O Hf Hf Hf Hf Hf O Hf Hf Hf Hf O Hf Hf Hf O Hf O O O O Hf O Hf O O O O O O O O O O Hf O O Hf O Hf O O O Na Na O O Na O Na Na Na Na Na", "tags": "001001101000110110010000100110111011001001111000011011011100100101110101111211211112112222121222212212221121211121221122111221112212122211222112111111111111", "positions_angstrom": [[9.808, 4.388, 5.955], [6.827, 3.411, 7.749], [9.761, 6.833, 11.985], [0.954, 9.727, 6.402], [6.502, 7.398, 5.406], [5.009, 6.91, 9.792], [3.03, 4.51, 9.156], [2.878, 5.903, 8.311], [8.553, 7.61, 9.74], [0.759, 0.532, 5.417], [5.803, 4.938, 5.958], [9.678, 7.114, 7.41], [5.289, 6.033, 12.363], [4.634, 0.273, 11.219], [9.866, 4.404, 7.57], [3.116, 8.406, 9.166], [8.998, 1.847, 11.862], [4.779, 7.23, 7.243], [6.358, 0.833, 6.39], [8.773, 0.327, 11.17], [8.28, 4.0, 5.561], [10.03, 7.358, 5.847], [0.396, 3.266, 5.462], [7.738, 0.859, 7.289], [6.072, 4.615, 10.14], [0.888, 8.255, 5.721], [6.811, 3.658, 6.152], [9.996, 7.184, 10.415], [2.066, 10.181, 10.842], [4.859, 0.7, 7.106], [0.023, 4.381, 9.021], [2.599, 7.838, 11.861], [6.114, 2.026, 12.693], [3.263, 0.778, 7.541], [5.827, 3.43, 9.068], [3.492, 4.946, 10.664], [3.914, 7.117, 8.586], [10.159, 9.804, 7.424], [5.984, 1.252, 11.353], [6.037, 6.415, 6.602], [4.265, 3.652, 8.568], [7.939, 3.289, 17.392], [6.013, 2.044, 9.886], [1.561, 3.816, 9.056], [5.016, 5.653, 10.874], [0.844, 1.93, 6.267], [7.196, 6.24, 7.76], [6.655, 10.052, 5.409], [10.175, 5.834, 5.28], [2.601, 2.17, 11.378], [10.46, 5.794, 9.739], [2.39, 1.992, 6.83], [0.638, 8.229, 10.078], [3.176, 0.87, 10.748], [7.415, 8.677, 5.804], [9.579, 9.767, 11.948], [10.363, 4.263, 12.495], [3.262, 1.014, 9.104], [9.21, 0.554, 7.936], [8.287, 7.394, 8.178], [9.265, 3.387, 11.561], [6.299, 2.237, 5.546], [8.869, 8.301, 5.159], [2.171, 8.576, 10.544], [10.222, 1.77, 7.467], [9.714, 3.358, 9.993], [7.144, 0.092, 11.116], [9.216, 5.494, 12.737], [7.6, 8.695, 7.446], [9.171, 0.514, 9.545], [2.43, 9.941, 7.07], [8.263, 5.116, 15.457], [9.81, 2.684, 18.897], [8.123, 8.39, 17.162], [6.242, 7.974, 18.713], [6.258, 9.039, 22.83], [6.091, 4.16, 17.471], [6.148, 2.745, 18.964], [2.76, 9.042, 22.831], [6.675, 4.762, 15.432], [1.009, 0.249, 17.181], [9.766, 9.507, 17.594], [9.777, 8.032, 19.025], [4.504, 6.636, 20.827], [8.032, 0.398, 17.113], [6.147, 9.239, 15.262], [4.503, 2.638, 22.403], [9.756, 6.6, 22.788], [1.006, 9.361, 21.018], [2.756, 3.787, 22.841], [2.726, 8.01, 19.015], [6.254, 1.345, 22.774], [6.339, 5.481, 19.029], [2.757, 10.476, 21.298], [0.999, 1.39, 20.818], [6.258, 10.476, 21.301], [4.502, 1.386, 20.818], [4.314, 8.22, 17.062], [9.758, 10.48, 21.304], [9.758, 9.044, 22.836], [9.747, 0.216, 19.182], [4.507, 9.359, 21.012], [8.007, 1.389, 20.822], [4.508, 7.892, 22.408], [1.034, 1.611, 18.679], [7.943, 1.674, 18.688], [1.004, 2.638, 22.408], [2.763, 4.196, 17.628], [6.251, 3.787, 22.831], [0.99, 6.876, 18.686], [8.052, 6.948, 18.645], [9.924, 4.148, 17.461], [8.009, 7.892, 22.409], [4.423, 5.533, 17.167], [6.255, 5.227, 21.307], [2.755, 5.228, 21.314], [4.488, 6.92, 18.66], [4.44, 3.017, 17.1], [1.007, 7.894, 22.413], [9.754, 1.348, 22.779], [2.772, 5.478, 19.203], [8.463, 5.84, 16.917], [2.78, 2.739, 19.033], [9.756, 5.23, 21.315], [8.01, 6.638, 20.826], [2.726, 9.448, 17.578], [1.135, 3.01, 17.141], [6.253, 0.25, 19.123], [8.007, 4.112, 21.021], [8.01, 9.361, 21.016], [4.406, 0.226, 17.187], [2.757, 6.599, 22.784], [9.75, 5.476, 19.132], [2.752, 1.345, 22.769], [1.006, 4.114, 21.026], [6.26, 6.596, 22.779], [6.24, 9.484, 17.167], [0.972, 8.296, 17.134], [4.502, 4.109, 21.016], [8.005, 2.641, 22.408], [9.754, 3.789, 22.84], [4.51, 1.557, 18.686], [2.733, 0.204, 19.18], [1.002, 6.641, 20.83], [1.109, 5.488, 17.23], [4.67, 8.26, 12.687], [0.794, 1.578, 9.894], [8.607, 6.036, 14.106], [8.124, 4.525, 11.929], [6.156, 4.139, 13.282], [9.452, 4.045, 15.428], [5.483, 6.957, 15.418], [0.571, 8.675, 13.06], [6.978, 0.696, 14.508], [5.901, 9.55, 9.361], [2.17, 4.035, 12.362]]}, "structure_after_r2SCAN": {"cell_angstrom": [10.5, 10.5, 28.0], "elements": "Si O O Si O O Si O O O O O O O O O O O Si Si O Si O O O O Si Si O O Si O O Si Si O Si O Si Si O O O O Si Si O O O O O O O Si Si O O O Si Si Si O O Si O O O Si O O O Si O O O O Hf O O O O Hf O O O O Hf O O O O O O Hf O Hf O O Hf O O O O Hf Hf Hf Hf Hf O Hf Hf Hf Hf O Hf Hf Hf O Hf O O O O Hf O Hf O O O O O O O O O O Hf O O Hf O Hf O O O Na Na O O Na O Na Na Na Na Na", "tags": "001001101000110110010000100110111011001001111000011011011100100101110101111211211112112222121222212212221121211121221122111221112212122211222112111111111111", "positions_angstrom": [[9.808, 4.388, 5.955], [6.827, 3.411, 7.749], [9.706, 6.691, 12.016], [0.954, 9.727, 6.402], [6.502, 7.398, 5.406], [4.997, 6.782, 9.78], [3.01, 4.5, 9.125], [2.878, 5.903, 8.311], [8.51, 7.56, 9.766], [0.759, 0.532, 5.417], [5.803, 4.938, 5.958], [9.678, 7.114, 7.41], [5.229, 5.951, 12.361], [4.686, 0.047, 11.036], [9.866, 4.404, 7.57], [3.09, 8.348, 9.214], [9.2, 1.632, 11.841], [4.779, 7.23, 7.243], [6.358, 0.833, 6.39], [8.863, 0.168, 11.12], [8.28, 4.0, 5.561], [10.03, 7.358, 5.847], [0.396, 3.266, 5.462], [7.738, 0.859, 7.289], [6.002, 4.491, 10.227], [0.888, 8.255, 5.721], [6.811, 3.658, 6.152], [9.964, 7.13, 10.477], [2.05, 10.131, 10.837], [4.859, 0.7, 7.106], [0.008, 4.333, 9.024], [2.553, 7.826, 11.934], [6.112, 1.739, 12.582], [3.263, 0.778, 7.541], [5.815, 3.358, 9.069], [3.401, 4.898, 10.663], [3.914, 7.117, 8.586], [10.159, 9.804, 7.424], [6.008, 1.031, 11.208], [6.037, 6.415, 6.602], [4.265, 3.652, 8.568], [7.671, 2.178, 16.655], [6.033, 1.949, 9.816], [1.558, 3.801, 8.996], [4.917, 5.559, 10.882], [0.844, 1.93, 6.267], [7.196, 6.24, 7.76], [6.655, 10.052, 5.409], [10.175, 5.834, 5.28], [2.807, 2.068, 11.414], [10.344, 5.722, 9.758], [2.39, 1.992, 6.83], [0.65, 8.093, 10.072], [3.242, 0.746, 10.722], [7.415, 8.677, 5.804], [9.565, 9.468, 11.809], [10.479, 4.123, 12.392], [3.175, 1.02, 9.093], [9.21, 0.554, 7.936], [8.287, 7.394, 8.178], [9.405, 3.174, 11.518], [6.299, 2.237, 5.546], [8.869, 8.301, 5.159], [2.152, 8.521, 10.578], [10.222, 1.77, 7.467], [9.799, 3.194, 9.936], [7.246, -0.04, 11.028], [9.256, 5.267, 12.659], [7.6, 8.695, 7.446], [9.262, 0.454, 9.527], [2.43, 9.941, 7.07], [8.052, 4.371, 15.008], [9.55, 1.624, 18.257], [7.805, 7.345, 16.581], [5.938, 6.942, 18.167], [6.024, 7.951, 22.206], [5.847, 3.126, 16.852], [5.915, 1.709, 18.339], [2.525, 7.954, 22.208], [6.472, 4.062, 14.915], [0.764, -0.83, 16.51], [9.502, 8.421, 16.98], [9.526, 6.962, 18.403], [4.27, 5.548, 20.204], [7.885, -0.634, 16.502], [5.983, 8.589, 14.688], [4.268, 1.55, 21.78], [9.522, 5.512, 22.165], [0.772, 8.273, 20.395], [2.522, 2.699, 22.218], [2.492, 6.93, 18.371], [6.02, 0.258, 22.151], [6.082, 4.433, 18.401], [2.522, 9.388, 20.675], [0.764, 0.302, 20.195], [6.024, 9.389, 20.678], [4.268, 0.298, 20.194], [4.11, 7.178, 16.381], [9.523, 9.392, 20.681], [9.524, 7.956, 22.213], [9.538, -0.856, 18.551], [4.273, 8.271, 20.389], [7.772, 0.302, 20.199], [4.274, 6.804, 21.785], [0.779, 0.524, 18.046], [7.709, 0.631, 18.066], [0.77, 1.55, 21.785], [2.514, 3.125, 17.013], [6.017, 2.699, 22.208], [0.73, 5.78, 18.07], [7.745, 5.955, 18.128], [9.683, 3.092, 16.854], [7.775, 6.805, 21.785], [4.155, 4.465, 16.536], [6.02, 4.139, 20.684], [2.521, 4.14, 20.69], [4.233, 5.847, 18.033], [4.213, 1.958, 16.475], [0.773, 6.806, 21.79], [9.52, 0.26, 22.156], [2.522, 4.405, 18.572], [8.277, 4.799, 16.541], [2.524, 1.668, 18.4], [9.522, 4.142, 20.691], [7.775, 5.55, 20.203], [2.473, 8.37, 16.972], [0.875, 1.932, 16.501], [6.032, -0.796, 18.438], [7.773, 3.024, 20.398], [7.776, 8.273, 20.392], [4.108, -0.818, 16.59], [2.522, 5.511, 22.161], [9.612, 4.364, 18.549], [2.518, 0.257, 22.146], [0.771, 3.026, 20.403], [6.025, 5.509, 22.156], [5.987, 8.486, 16.611], [0.718, 7.21, 16.506], [4.268, 3.022, 20.393], [7.77, 1.553, 21.785], [9.52, 2.701, 22.217], [4.257, 0.521, 18.07], [2.46, -0.866, 18.553], [0.768, 5.553, 20.207], [0.878, 4.417, 16.575], [4.263, 8.191, 13.284], [0.928, 1.545, 9.737], [8.512, 5.625, 14.018], [8.224, 4.286, 11.779], [6.185, 3.829, 12.722], [9.163, 3.248, 14.768], [5.301, 6.009, 14.706], [0.667, 8.76, 13.147], [6.942, 0.283, 14.448], [6.516, 8.225, 10.96], [2.282, 3.847, 12.51]]}, "run_times": ["melt and quench of 2 cells with the learned potential PET-MAD, 64 runs (156 atoms): 2,113 to 5,849 s each on 4 vCPUs (AMD EPYC, Intel Xeon).", "r²SCAN relaxation, 127 runs (156 atoms): 108 to 734 s each on 16 vCPUs (AMD EPYC, Intel Xeon).", "HSE06 single point, 4 runs (156 atoms): 373 to 751 s each on 16 vCPUs (AMD EPYC, Intel Xeon)."]}